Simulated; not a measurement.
{"material": "amorphous SiO₂/largely crystalline HfO₂ with an oxide layer of 50% B and 50% In", "family": "dipole layers between amorphous silica and largely crystalline hafnia", "design": {"dopant": "B", "codopant": "In", "share": 50}, "added_cations_1e14_per_cm2": {"B": 3.63, "In": 3.63}, "method": "Learned potentials made this structure. NEP89 quenched the two films, and PET-MAD relaxed them, and then, with every mass set to 25 u, melted the middle of the stack at 5000 K, held it at 3200 K for 4.5 ps, cooled it to 1400 K in 9 ps and then to 100 K, and relaxed it. r²SCAN at 500 eV (PAW, Γ point, dipole correction) then relaxed it for up to 12 steps, towards 0.12 eV/Å. Atoms tagged 0 stayed where the potentials put them, and those tagged 2 moved as one body. The undoped stacks' and crystalline oxides' values were calculated beforehand in the DFT code, with the same PAW files. A threshold shift is the vacuum step of a blank, which is the same stack with a layer of HfO₂, less this stack's.", "check_against_measurements": "This method missed its check: for six elements, differences between mean shifts were 0.32 V off, where 0.25 was allowed and predicting no change gives 0.44. That supports a large change's direction, and not its size. The other quantities are unchecked. No measured shift was compared for B. No measured shift was compared for In.", "limits": "There is no silicon channel, gate metal or fixed charge, and the layer was put at the interface by hand. The potentials have no explicit long-range electrostatics. PET-MAD's energies favour large dipoles more than r²SCAN's do, so it probably exaggerates differences between layers. The slab's free faces can set its gap. The melt's height is fixed by an assumed volume for each oxide, which the added thickness mostly repeats.", "note": "This is one small glass. Its step scatters from glass to glass by 0.6 to 1.2 V, depending on the layer, so only the mean of many is a prediction. A state's shares are as the DFT code divides it among the atoms, and another division would give other shares.", "zero_of_the_shifts": "The blank only adds HfO₂ to HfO₂, which should shift nothing, yet its vacuum step lies 0.26 ± 0.05 V from that of the stack with no layer, for an unknown cause. So the zero of these shifts is unsure by about that much, and those from the blank were mostly more negative than the measured ones. This layer's mean shift is negative from the blank and positive from the stack with no layer, so the calculation doesn't show which way it moves a threshold.", "threshold_shift_of_all_cells_V": {"mean": -0.071, "standard_error": 0.074, "cells": 126, "mean_from_the_stack_with_no_layer": 0.189}, "r2SCAN": {"vacuum_step_hafnia_less_silica_eV": -1.39, "slab_gap_eV": 3.734, "highest_filled_state_shares": {"O": 0.95, "Si": 0.0, "Hf": 0.03, "B": 0.01, "In": 0.01}, "lowest_empty_state_shares": {"O": 0.54, "Si": 0.0, "Hf": 0.11, "B": 0.03, "In": 0.31}, "threshold_shift_V": 0.642, "largest_force_left_eV_per_angstrom": 0.076, "dopants": {"B": {"effective_coordination_number": 2.96, "oxygen_bond_angstrom": 1.382, "share_of_its_oxygens_on_Si": 0.0, "share_of_its_oxygens_on_Hf": 0.83}, "In": {"effective_coordination_number": 5.36, "oxygen_bond_angstrom": 2.171, "share_of_its_oxygens_on_Si": 0.0, "share_of_its_oxygens_on_Hf": 0.9}}, "Si_O_Si_bridges": 47, "oxygens_on_one_Si": 2, "O_O_bonds": 0}, "structure_from_the_learned_potentials": {"cell_angstrom": [10.5, 10.5, 29.0], "elements": "O Si Si O Si Si O O O O O O O O Si Si O Si O O Si O Si O O O O O O O O O Si Si Si Si O Si O O O O O O O O O Si Si Si O O Si O Si Si Si O O Si O Si O O O O O O O O Si O O O O Hf O Hf Hf O O Hf O O Hf O O O O O O O O O Hf O O O O Hf Hf O Hf Hf Hf O O Hf O Hf O O Hf Hf Hf O Hf O Hf Hf O Hf O O O O O O O O O O O O Hf O O Hf O O Hf Hf O O O B In In O B In B O In O O O O O O O B O O", "tags": "00111101010010011110101010000111100000111001111110000100010111100000100121211221211121122222111212121221122221222221121211111112212111122221121211111111111111111111", "positions_angstrom": [[3.792, 8.636, 7.765], [7.759, 6.128, 6.032], [9.724, 1.034, 9.467], [7.422, 1.017, 12.975], [10.44, 8.738, 8.994], [1.312, 8.817, 11.882], [2.529, 9.743, 5.836], [4.067, 5.277, 9.962], [0.84, 8.974, 7.639], [9.649, 7.341, 9.072], [9.82, 1.981, 8.167], [0.315, 0.647, 6.147], [0.737, 8.807, 10.386], [5.934, 2.507, 5.741], [5.158, 8.145, 8.506], [4.741, 0.279, 11.304], [8.104, 3.391, 11.913], [3.183, 1.214, 9.171], [4.403, 1.608, 12.16], [5.305, 6.587, 8.124], [0.837, 1.285, 11.988], [7.894, 6.068, 7.643], [4.806, 5.292, 11.409], [7.062, 10.428, 5.696], [6.529, 3.047, 9.761], [6.581, 5.103, 5.584], [7.075, 1.338, 7.894], [5.059, 8.904, 5.458], [7.426, 7.683, 5.623], [4.985, 8.217, 10.092], [2.739, 8.113, 11.723], [6.044, 0.534, 10.375], [7.447, 4.098, 10.613], [0.003, 4.905, 6.171], [1.467, 10.311, 6.92], [2.9, 5.617, 5.965], [6.392, 8.9, 7.763], [5.436, 4.038, 6.049], [3.976, 4.13, 12.183], [4.716, 6.688, 12.227], [8.534, 1.35, 10.502], [0.161, 3.307, 6.017], [8.515, 2.015, 5.845], [6.387, 5.153, 11.196], [1.417, 10.346, 12.446], [0.577, 1.23, 10.371], [3.045, 2.598, 10.059], [8.46, 1.824, 12.063], [6.099, 1.604, 9.138], [7.073, 1.446, 6.275], [10.377, 5.223, 7.77], [4.625, 1.343, 8.473], [3.629, 8.592, 6.129], [8.626, 4.891, 9.808], [6.535, 8.962, 6.124], [9.963, 1.967, 6.547], [4.356, 5.309, 8.388], [1.894, 2.444, 12.375], [9.2, 5.596, 5.45], [3.325, 2.733, 11.681], [3.42, 0.061, 10.316], [4.327, 8.112, 11.579], [9.451, 10.017, 8.983], [1.372, 5.433, 5.497], [4.016, 4.548, 5.378], [2.956, 5.472, 7.59], [5.168, 4.098, 7.664], [2.117, 0.875, 7.994], [8.785, 0.918, 16.09], [3.246, 7.139, 5.557], [9.157, 5.873, 8.622], [9.936, 1.612, 12.722], [4.331, 7.475, 23.622], [9.632, 8.962, 17.996], [0.834, 10.289, 23.577], [7.986, 7.759, 18.368], [3.142, 1.472, 18.173], [0.833, 3.669, 22.088], [4.334, 8.921, 22.1], [0.456, 8.02, 12.999], [6.086, 5.084, 21.606], [4.656, 2.147, 16.871], [2.852, 2.175, 15.58], [5.848, 9.392, 14.927], [4.333, 3.668, 22.09], [7.5, 6.224, 19.477], [0.182, 0.845, 17.477], [6.085, 10.334, 21.616], [0.832, 5.034, 23.562], [7.831, 10.288, 23.577], [7.835, 5.035, 23.563], [2.584, 5.083, 21.607], [5.759, 1.433, 18.433], [7.727, 3.592, 19.828], [2.437, 0.178, 19.543], [7.831, 2.231, 23.618], [0.849, 7.226, 16.242], [7.831, 7.475, 23.621], [8.145, 1.011, 18.902], [6.082, 6.33, 23.192], [10.169, 8.14, 14.781], [4.331, 2.229, 23.621], [0.833, 8.922, 22.103], [0.2, 5.135, 16.44], [7.325, 0.157, 14.737], [2.584, 2.554, 21.805], [9.583, 7.808, 21.811], [7.833, 8.922, 22.101], [9.582, 10.334, 21.621], [6.078, 4.792, 19.366], [6.082, 7.808, 21.81], [2.582, 10.335, 21.618], [9.582, 6.329, 23.193], [9.581, 1.087, 23.202], [2.583, 6.33, 23.192], [9.909, 6.384, 18.296], [6.306, 10.369, 19.478], [0.833, 2.231, 23.617], [9.802, 0.012, 19.455], [6.082, 1.083, 23.199], [1.512, 4.182, 15.241], [0.879, 7.827, 18.228], [2.462, 6.938, 19.168], [7.975, 9.181, 20.014], [0.84, 9.071, 19.968], [4.273, 3.972, 19.935], [4.374, 7.97, 16.164], [9.582, 2.556, 21.807], [4.337, 10.287, 23.574], [6.253, 8.878, 18.154], [4.334, 5.034, 23.563], [4.887, 6.081, 18.228], [2.319, 9.334, 17.906], [4.334, 9.504, 19.891], [2.536, 4.95, 19.428], [9.584, 5.083, 21.605], [6.081, 2.555, 21.806], [7.832, 3.67, 22.088], [2.584, 7.809, 21.81], [1.646, 4.846, 17.689], [7.711, 2.396, 17.495], [2.583, 1.085, 23.2], [9.227, 3.834, 17.29], [0.833, 7.475, 23.622], [9.204, 6.23, 15.119], [4.794, 9.251, 15.741], [5.25, 5.829, 16.164], [2.114, 0.398, 16.443], [0.819, 1.168, 19.945], [2.675, 3.56, 15.568], [9.44, 4.714, 19.422], [7.84, 6.219, 15.504], [3.91, 4.107, 16.014], [4.173, 8.07, 18.288], [6.134, 3.776, 17.55], [6.44, 1.704, 15.933], [0.844, 4.066, 20.022], [6.848, 5.51, 14.92], [8.521, 9.093, 14.593], [0.316, 10.099, 15.502], [4.166, 10.42, 16.187], [10.037, 0.426, 16.352], [7.505, 6.959, 16.615], [4.893, 9.479, 12.256]]}, "structure_after_r2SCAN": {"cell_angstrom": [10.5, 10.5, 29.0], "elements": "O Si Si O Si Si O O O O O O O O Si Si O Si O O Si O Si O O O O O O O O O Si Si Si Si O Si O O O O O O O O O Si Si Si O O Si O Si Si Si O O Si O Si O O O O O O O O Si O O O O Hf O Hf Hf O O Hf O O Hf O O O O O O O O O Hf O O O O Hf Hf O Hf Hf Hf O O Hf O Hf O O Hf Hf Hf O Hf O Hf Hf O Hf O O O O O O O O O O O O Hf O O Hf O O Hf Hf O O O B In In O B In B O In O O O O O O O B O O", "tags": "00111101010010011110101010000111100000111001111110000100010111100000100121211221211121122222111212121221122221222221121211111112212111122221121211111111111111111111", "positions_angstrom": [[3.792, 8.636, 7.765], [7.759, 6.128, 6.032], [9.726, 1.034, 9.466], [7.408, 1.01, 12.936], [10.439, 8.738, 8.989], [1.31, 8.815, 11.864], [2.529, 9.743, 5.836], [4.062, 5.28, 9.96], [0.84, 8.974, 7.639], [9.643, 7.344, 9.069], [9.82, 1.981, 8.167], [0.315, 0.647, 6.147], [0.758, 8.812, 10.362], [5.934, 2.507, 5.741], [5.158, 8.145, 8.506], [4.743, 0.279, 11.297], [8.103, 3.396, 11.913], [3.182, 1.214, 9.17], [4.405, 1.608, 12.152], [5.305, 6.587, 8.124], [0.833, 1.284, 11.983], [7.894, 6.068, 7.643], [4.801, 5.294, 11.406], [7.062, 10.428, 5.696], [6.526, 3.049, 9.764], [6.581, 5.103, 5.584], [7.075, 1.338, 7.894], [5.059, 8.904, 5.458], [7.426, 7.683, 5.623], [4.986, 8.22, 10.091], [2.748, 8.129, 11.737], [6.044, 0.529, 10.366], [7.445, 4.103, 10.612], [0.003, 4.905, 6.171], [1.467, 10.311, 6.92], [2.9, 5.617, 5.965], [6.392, 8.9, 7.763], [5.436, 4.038, 6.049], [3.976, 4.127, 12.174], [4.712, 6.689, 12.222], [8.534, 1.36, 10.492], [0.161, 3.307, 6.017], [8.515, 2.015, 5.845], [6.382, 5.158, 11.185], [1.401, 10.34, 12.442], [0.577, 1.226, 10.368], [3.043, 2.598, 10.055], [8.458, 1.828, 12.052], [6.099, 1.605, 9.136], [7.073, 1.446, 6.275], [10.377, 5.223, 7.77], [4.625, 1.343, 8.473], [3.629, 8.592, 6.129], [8.625, 4.892, 9.807], [6.535, 8.962, 6.124], [9.963, 1.967, 6.547], [4.356, 5.309, 8.388], [1.896, 2.438, 12.369], [9.2, 5.596, 5.45], [3.325, 2.731, 11.674], [3.419, 0.063, 10.315], [4.334, 8.116, 11.578], [9.451, 10.017, 8.984], [1.372, 5.433, 5.497], [4.016, 4.548, 5.378], [2.956, 5.472, 7.59], [5.168, 4.098, 7.664], [2.117, 0.875, 7.994], [8.698, 0.818, 16.054], [3.246, 7.139, 5.557], [9.157, 5.873, 8.622], [9.932, 1.619, 12.714], [4.251, 7.42, 23.521], [9.541, 8.904, 17.877], [0.754, 10.234, 23.476], [7.898, 7.701, 18.262], [3.079, 1.404, 18.084], [0.753, 3.615, 21.986], [4.254, 8.866, 21.999], [0.427, 7.998, 12.941], [6.005, 5.03, 21.505], [4.583, 2.094, 16.768], [2.76, 2.131, 15.495], [5.799, 9.347, 14.87], [4.252, 3.614, 21.988], [7.41, 6.178, 19.378], [0.113, 0.776, 17.416], [6.005, 10.279, 21.515], [0.752, 4.98, 23.461], [7.75, 10.234, 23.476], [7.755, 4.981, 23.461], [2.503, 5.028, 21.505], [5.701, 1.396, 18.335], [7.64, 3.536, 19.71], [2.349, 0.112, 19.449], [7.75, 2.176, 23.517], [0.775, 7.144, 16.15], [7.75, 7.421, 23.52], [8.059, 0.948, 18.838], [6.002, 6.276, 23.091], [10.095, 8.087, 14.698], [4.251, 2.174, 23.519], [0.753, 8.868, 22.002], [0.126, 5.059, 16.316], [7.267, 0.108, 14.671], [2.503, 2.5, 21.704], [9.503, 7.753, 21.71], [7.753, 8.867, 22.0], [9.501, 10.28, 21.52], [5.993, 4.744, 19.265], [6.002, 7.753, 21.708], [2.502, 10.281, 21.517], [9.502, 6.275, 23.091], [9.501, 1.033, 23.1], [2.502, 6.276, 23.091], [9.815, 6.337, 18.211], [6.238, 10.318, 19.379], [0.753, 2.176, 23.516], [9.724, -0.042, 19.36], [6.002, 1.029, 23.098], [1.442, 4.143, 15.116], [0.788, 7.765, 18.119], [2.361, 6.864, 19.059], [7.893, 9.113, 19.91], [0.752, 9.011, 19.86], [4.194, 3.915, 19.836], [4.287, 7.927, 16.06], [9.502, 2.501, 21.706], [4.257, 10.232, 23.473], [6.172, 8.842, 18.046], [4.254, 4.98, 23.462], [4.794, 6.032, 18.138], [2.238, 9.27, 17.8], [4.255, 9.436, 19.798], [2.456, 4.886, 19.321], [9.503, 5.028, 21.504], [6.001, 2.501, 21.705], [7.751, 3.615, 21.987], [2.503, 7.754, 21.709], [1.535, 4.759, 17.593], [7.62, 2.336, 17.426], [2.502, 1.031, 23.099], [9.142, 3.768, 17.19], [0.753, 7.42, 23.52], [9.112, 6.189, 15.034], [4.719, 9.206, 15.651], [5.186, 5.764, 16.071], [2.04, 0.351, 16.354], [0.742, 1.1, 19.873], [2.597, 3.516, 15.465], [9.372, 4.644, 19.31], [7.746, 6.166, 15.39], [3.829, 4.061, 15.909], [4.084, 8.023, 18.177], [6.049, 3.74, 17.44], [6.37, 1.654, 15.844], [0.768, 4.008, 19.925], [6.759, 5.469, 14.782], [8.461, 9.043, 14.502], [0.236, 10.021, 15.45], [4.081, 10.38, 16.067], [9.956, 0.336, 16.306], [7.384, 6.875, 16.52], [4.906, 9.483, 12.248]]}, "run_times": ["melt and quench of 2 cells with the learned potential PET-MAD, 64 runs (164 atoms): 2,041 to 6,182 s each on 4 vCPUs (AMD EPYC, Intel Xeon).", "r²SCAN relaxation, 128 runs (164 atoms): 115 to 1,090 s each on 16 vCPUs (AMD EPYC, Intel Xeon).", "HSE06 single point, 4 runs (164 atoms): 442 to 849 s each on 16 vCPUs (AMD EPYC, Intel Xeon)."]}